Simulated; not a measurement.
{"formula": "K2Mg2Nb4O13", "space_group": "C2/m", "property": "band gap", "method": {"name": "HSE06, without phonons or spin–orbit coupling, but for the values that name the coupling", "program": "dft"}, "notes": ["HSE06's band edges were sought on its k-mesh, at points where the ground state's bands lie at or near their edges, and where its own levels pointed to a narrower gap. So a place that symmetry doesn't fix is usually taken from those bands, and is only rough.", "Coordinates of k are in the reciprocal axes of the conventional cell."], "structure": {"cell": {"a": 15.878, "b": 3.893, "c": 9.477, "beta": 99.41}, "sites": [["K", "4i", 0.4466, 0, 0.2468], ["Mg", "4i", 0.2374, 0, 0.7645], ["Nb", "4i", 0.1211, 0, 0.0808], ["Nb", "4i", 0.1632, 0, 0.4314], ["O", "2a", 0, 0, 0], ["O", "4i", 0.0671, 0, 0.2997], ["O", "4i", 0.1312, 0, 0.6069], ["O", "4i", 0.1652, 0, 0.9179], ["O", "4i", 0.2268, 0, 0.2406], ["O", "4i", 0.2994, 0, 0.5673], ["O", "4i", 0.3702, 0, 0.887]], "relaxed_in": "r²SCAN", "starting_structure": "a calculated one from the Open Quantum Materials Database"}, "values": {"band_gap_eV": 4.48, "gap_type": "indirect", "valence_top_at": "near k = (1, 0.42, 0)", "conduction_bottom_at": "Γ", "least_direct_gap_eV": 4.71, "least_direct_gap_at": "near k = (0.4, 0, −0.07)", "band_gap_with_spin_orbit_eV": 4.48}, "ground_state": {"method": "r²SCAN", "program": "dft", "energy_above_hull_meV_per_atom": 12, "band_gap_eV": 3.44, "magnetic_order": "none"}, "notes_on_the_results": {"notes": ["Spin–orbit coupling doesn't change the gap in r²SCAN on this structure, and so is taken not to change HSE06's."], "on_the_method": {"known_error": "In our tests on 35 oxides of early transition metals to which it gave over 4 eV, HSE06's gap was always wider than the measured one, mostly an edge of absorption, by 1.0 eV on average."}}, "run_times": {"this_property": ["HSE06 single point with band energies (21 atoms, 25 k-points, bands at 8 k-points): 15 s on 16 vCPUs (AMD EPYC).", "r²SCAN+SOC single point with band energies (21 atoms, 36 k-points, with a search for the band edges over many further k-points): 29 s on 16 vCPUs (Intel Xeon).", "Together these used 12 vCPU-minutes.", "Of these, the runs added for a study of the band edges with spin–orbit coupling (methods run: r²SCAN+SOC) used 7.7 vCPU-minutes.", "A calculation may also rest on runs that weren't added for it."]}}